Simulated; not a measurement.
{"formula": "Ru7B3", "space_group": "P6_3mc", "property": "phonon-limited electrical resistivity", "method": {"name": "Harmonic phonons and their coupling to the electrons by linear response in r²SCAN, without spin–orbit coupling, and then the Boltzmann equation, whose result our own script scales to the converged plasma energy", "program": "dft", "known_error": "In our tests it gave 0.35 to 1.6 times the measured resistivities of 37 compounds, and typically 0.85 times."}, "notes": ["The mesh of phonons stands for a supercell 14 Å wide. The electrons' smearing of 0.4 eV, with which the phonons were calculated, can hide a weak charge-density wave. For the sums over the Fermi surface, the phonons and their coupling were interpolated onto a much denser mesh.", "The resistivity that is given without an axis is the inverse of the conductivity's mean over directions, the mean free path is a mean too, and the plasma energy a root mean square.", "In our tests on 20 superconductors, λ in r²SCAN was typically 1.5 times the value inferred from experiment."], "caution": "Some of these results are doubtful; see the notes after them.", "values": {"resistivity_300K_microohm_cm": 140, "resistivity_by_axis_300K_microohm_cm": {"a": 160, "c": 110}, "resistivity_rise_300K_percent_per_K": 0.38, "resistivity_77K_microohm_cm": 19, "resistivity_of_8nm_wire_along_best_of_three_axes_300K_microohm_cm": 120, "current_weighted_mean_free_path_300K_nm": 1.4, "drude_lifetime_300K_fs": 4.8, "electronic_thermal_conductivity_by_wiedemann_franz_300K_W_per_m_K": 5.3, "plasma_energy_eV": 2.7, "plasma_energy_by_axis_eV": {"a": 2.6, "c": 3.0}, "root_mean_square_fermi_speed_1e6_m_per_s": 0.18, "states_of_both_spins_at_fermi_level_per_eV_per_atom": 0.95, "electron_phonon_coupling_lambda": 0.95, "transport_electron_phonon_coupling": 0.97, "phonon_energy_below_which_half_of_the_transport_coupling_lies_meV": 18, "phonon_energy_below_which_half_of_the_resistivity_at_77K_lies_meV": 16}, "measured": ["Measured: electron–phonon coupling constant 0.48 (hexagonal Ru7B3, ceramic, by McMillan's formula, specific heat and Tc)."], "structure": {"cell": {"a": 7.46, "c": 4.703}, "sites": [["Ru", "2b", "1/3", "2/3", 0], ["Ru", "6c", 0.1214, 0.8786, 0.1712], ["Ru", "6c", 0.457, 0.543, 0.4977], ["B", "6c", 0.1897, 0.8103, 0.7607]], "relaxed_in": "r²SCAN", "starting_structure": "a measured one from the Crystallography Open Database"}, "ground_state": {"method": "r²SCAN", "program": "dft", "energy_above_hull_meV_per_atom": 72, "magnetic_order": "none"}, "notes_on_the_results": {"notes": ["The density of states is averaged over much less than 0.1 eV, and a mean over that range differs from it.", "In μΩ cm, the resistivity is 1207 times the transport coupling, λ_tr, over the square of the plasma energy in eV, times 0.93 for how fully 300 K excites the phonons, and times 0.93 for the rest: the current favours the states that scatter least, and the bands change within kT of the Fermi level. The rise with temperature and the value at 77 K are by Ziman's formula, which at 77 K lay 10 to 80% above the full Boltzmann equation in our tests.", "The mean free path is so short that a real crystal's resistivity would begin to saturate, below the value given. The wire is a square one along c, the best of three directions at right angles, whose walls scatter every electron diffusely. Wires in other directions may differ: in our two tests on cubic metals, they gave up to 7% more in NiAl, and about twice as much in ReO₃.", "The mean free path isn't scaled to the converged plasma energy, and its convergence with the mesh for the Fermi surface wasn't checked. With an eighth of the points on the mesh for the Fermi surface, the resistivity comes out 4% higher, and changes by up to 10% along single directions, and the wire's differs by 4%. That is usually mostly the coarser mesh's own error, and no error bar. The full mesh's density of states is within 3% of the converged one. The phonons' own mesh wasn't refined. At q = (0, 0, 0.5) and q = (0.5, 0, 0.5) in the reciprocal axes of the cell that is given, where a distortion would double the primitive cell, the phonons are merely interpolated, so an instability there could be missed."]}, "run_times": {"this_property": ["r²SCAN single point (20 atoms, 45 k-points): 13 s on 4 vCPUs (AMD EPYC).", "r²SCAN single point (20 atoms, 539 k-points): 12 s on 16 vCPUs (AMD EPYC).", "r²SCAN relaxation (20 atoms, 200 k-points, 3 steps): 15 s on 16 vCPUs (AMD EPYC).", "r²SCAN DFPT electron–phonon coupling with its ground state, Boltzmann resistivity and Eliashberg equations (20 atoms, 96 k-points, 12-point q-mesh, 2,592-point fine k- and q-mesh): 15 h on 60 vCPUs (Intel Xeon).", "Together these used 920 vCPU-hours."]}}